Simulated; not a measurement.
{"formula": "Ag2WSe4", "space_group": "I-42m", "property": "relaxed structure and formation energy", "method": {"name": "r²SCAN+rVV10", "program": "dft", "known_error": "On layered crystals in our tests, it missed measured formation enthalpies by 0.08 eV per atom and volumes by 1.9% on average. Its competing phases and elements may have used any of our builds. Put on one zero, their energies agreed within 0.13 meV per atom in nine of ten, but about one magnetic run in fifty ended in another state."}, "notes": ["A learned potential took the relaxation's first steps, and DFT finished it. No distortion of lower symmetry was looked for, except any that an order of spins or orbitals brings, so the crystal may be unstable against one.", "The values with spin–orbit coupling rest on a further run, with no atom moved. All the others leave it out.", "The hull is built from a list of measured and predicted phases of these elements, in the same method. Most of those were relaxed by a learned potential and then loosely by DFT, which in a few left the potential's cell as it was.", "In our tests the cohesive energies of 22 transition metals missed by 0.4 eV per atom on average, and a compound carries its elements' errors in proportion.", "The formation energy is relative to fcc Ag, bcc W and trigonal Se.", "Our list of phases has no other structure of this formula, so none was compared.", "r²SCAN+rVV10 puts Cu's and Ag's filled d levels too high, so such a compound's gap is typically 0.6 to 1.1 eV too narrow, and can close."], "structure": {"cell": {"a": 5.991, "c": 10.372}, "sites": [["Ag", "4c", 0, 0.5, 0], ["W", "2a", 0, 0, 0], ["Se", "8i", 0.218, 0.218, 0.1437]], "relaxed_in": "r²SCAN+rVV10", "before_relaxation": {"source": "a calculated one, made by putting other elements into a structure from the Materials Project or the Crystallography Open Database and relaxing it with the learned potential PET-OMat", "space_group": "I-42m", "cell": {"a": 6.066, "c": 11.744}, "sites": [["Ag", "4c", 0, 0.5, 0], ["W", "2a", 0, 0, 0], ["Se", "8i", 0.2165, 0.2165, 0.1283]]}}, "values": {"formation_energy_eV_per_atom": -0.23, "energy_above_hull_meV_per_atom": 94, "cohesive_energy_eV_per_atom": 3.88, "band_gap_eV": 1.17, "gap_is_direct": false, "least_direct_gap_eV": 1.47, "density_g_per_cm3": 6.38, "volume_Å3_per_atom": 26.6, "magnetic_order": "none", "formation_energy_with_spin_orbit_eV_per_atom": -0.223, "band_gap_with_spin_orbit_eV": 1.12, "least_direct_gap_with_spin_orbit_eV": 1.43, "dimensions_of_bonding": 2, "is_polar": false, "nearest_neighbours_Å": {"W–Se": 2.37, "Ag–Se": 2.6}, "neighbours": {"Ag": "4 Se at 2.60 Å and 2 W at 3.00 Å [AgSe₄ tetrahedron, angles 99 to 120°]", "W": "4 Se at 2.37 Å and 4 Ag at 3.00 Å [WSe₄ tetrahedron, angles 102 to 113°]", "Se": "1 W at 2.37 Å and 2 Ag at 2.60 Å"}, "lowest_mixture_of_other_formulas": [{"formula": "WSe2", "space_group": "P6_3/mmc", "share_of_atoms": 0.429, "formation_energy_eV_per_atom": -0.614, "structure_is_from": "the Materials Project"}, {"formula": "AgSe2", "space_group": "Pa-3", "share_of_atoms": 0.286, "formation_energy_eV_per_atom": -0.088, "structure_is_by_analogy": true}, {"formula": "Ag2Se", "space_group": "P2_12_12_1", "share_of_atoms": 0.286, "formation_energy_eV_per_atom": -0.125, "structure_is_from": "the Materials Project"}], "energy_above_that_mixture_meV_per_atom": 94}, "notes_on_the_results": {"notes": ["Through its 4 Se, Ag shares edges with 2 W, and corners with 4 Ag (Ag–Se–Ag 109°). Through its 4 Se, W shares edges with 4 Ag.", "The strongest bonds, judged by their lengths, form layers, and the shortest contact between those is Se–Se at 3.74 Å.", "The relaxed crystal is itself among the listed phases, one built by analogy with a form of Cu₂WSe₄.", "No moments survive from a start with parallel spins.", "The band gap is indirect, from the zone-boundary point k = (0.5, 0.5, 0) to the zone-boundary point k = (0, 0, 1). The least direct gap lies at the zone-boundary point k = (0.5, 0.5, 0). Here k is in the reciprocal axes of the conventional cell."]}, "run_times": {"relaxation_and_ground_state": ["r²SCAN+rVV10 single point, 2 runs (7 atoms): 4 s (32 k-points) and 16 s (75 k-points, spin-polarised) on 4 vCPUs.", "r²SCAN+rVV10 relaxation, 2 runs (7 atoms): 9 s (75 k-points, 7 steps) and 14 s (200 k-points, 2 steps) on 4 vCPUs.", "r²SCAN+rVV10 single point with band energies, 2 runs (7 atoms, 75 k-points): 20 s (bands at 39 k-points) and 23 s (bands at 16 k-points) on 4 vCPUs.", "r²SCAN+rVV10+SOC single point with band energies (7 atoms, 32 k-points, bands at 9 k-points): 23 s on 4 vCPUs (Intel Xeon 6975P-C).", "Together these used 7.3 vCPU-minutes."]}}